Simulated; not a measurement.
{"film": "amorphous In–Zn oxide (In:Zn = 5:1)", "defect": "one added H", "method": "Plane-wave PAW DFT in VASP 6.6.1, with the potentials In_d, Ga_d_GW, Zn, O and H, at 450 eV, in a periodic amorphous cell of about 72 metal atoms, made self-consistent at the one k-point (¼, ¼, ¼). Each run begins with a rough one in PBEsol, which in a charged cell gives a BRMIX warning, as it starts from neutral atoms. Every run is a single point at a structure that r²SCAN relaxed in our DFT code, in a cell that a learned potential had quenched. A defect's structure is a minimum from a search about one site. It needn't be the lowest there, nor its charge the stable one. The cell has one defect for about 100 O, and a uniform background cancels any charge. Its O are matched to the perfect film's by the least movement, which also names any vacant site, and a distance from the defect is from the nearest of that site and its H. r²SCAN and LAK are meta-GGAs, and HSE06 is a screened hybrid. A quadrupole coupling, as NMR sees it, is C_Q = eQV_zz/h, where V_zz is the largest principal value in size of the electric field gradient at the nucleus, with the atoms at rest and no spin. η is that tensor's asymmetry, from 0 to 1, and near 1 the sign of C_Q means little. Q is 2.85783 for ²H, −25.58 for ¹⁷O, 772 for ¹¹⁵In, 107 for ⁷¹Ga and 122 for ⁶⁷Zn, in mb (Pyykkö, Mol. Phys. 116, 1328, 2018), the last good to 8%. The cores are frozen, so their polarisation is left out. The atoms described are any H, any hydroxyl's O, the nearest metal to any H on metal and, where electrons are trapped, the nearby metal or pair of metals whose spheres gain most s electrons in r²SCAN. Beside an H, those must also match the metals that hold the electrons in our DFT code. If that leaves no O or no metal, the most changed one is added, which is that within 4 Å whose 1s level the defect moves most, up or down. In, Ga and Zn count as bonded to O within 2.65, 2.35 and 2.5 Å, and to H within 2.45, 2.2 and 2.25, and H to O within 1.3.", "film's_making": "The film is modelled by 7 cubic, periodic and stoichiometric cells of 174 atoms, with no surface and no hydrogen of their own. A learned potential cooled each from a melt, at 30 K/ps from 1,900 to 700 K, at no pressure. Most compositions were cooled more slowly, but those like this one then tend to crystallise. 1 more of this film's cells was dropped for beginning to crystallise. r²SCAN relaxed the cells to zero pressure, though a cube keeps a shear stress of about 1 GPa, and aged them: it put a vacancy (neutral, and +2) or a proton at each O, or a hydride beside each metal atom, relaxed, undid that and relaxed again, and kept any form that was over 0.04 eV lower with no O–O or metal–metal bond. A wider search can still find lower ones. A sputtered or ALD film isn't made so, and its structure may differ.", "known_errors": "Against PySCF's r²SCAN with all electrons in 11 small molecules, the gradients at In, Ga and Zn were on average 10 to 12% too small with the usual potentials, and 2 to 4% with semicore ones, which free the next s and p shells. With either they were about 4% too small at O, and 3% too large at H. In four cells of amorphous InGaZnO₄, semicore potentials raised In's by 10%, Ga's by 9% and Zn's by 4%. No value here is corrected for that. In five defects' cells with the usual potentials, a cutoff of 600 eV or four k-points moved an element's in r²SCAN by under 1% on average. No larger cell was tried, and no second code has repeated a film.", "lab_check": "Against seven measured couplings of Zn, Ga and O in crystalline oxides and hydroxides, r²SCAN's median miss was 20%, which misses our bar of 15%, LAK's 20% and HSE06's 18%. r²SCAN's were 20 to 26% too small at three Ga, 43% at the one Zn, and up to 17% too large at three O. With semicore potentials, which we tried afterwards, its median miss was 18%. We found none at In or H, or in a film.", "series": "Quadrupole couplings: added H atoms in amorphous In–Zn oxide (In:Zn = 5:1)", "cell": {"name": "cell 4, site 123", "atoms_with_no_defect": "In60 Zn12 O102", "side_Å": 13.25, "film's_density_g/cm³": 6.63}, "charge": "−1", "hydrogen_is": "H on metal", "atoms_within_4_Å_of_the_defect_or_described_below,_by_their_numbers_in_this_cell,_xyz_in_Å": "H 174: 0.00 0.00 0.00; In 58: 0.62 0.46 1.65; In 47: 1.41 1.18 -1.33; In 13: -1.59 -0.95 -1.53; O 135: 0.01 0.41 -2.67; O 123: 2.19 1.68 0.54; O 141: -1.56 1.93 1.43; O 162: 1.12 -2.69 0.68; O 158: -0.12 -2.35 -1.94; O 86: 2.41 -0.63 -1.79; O 128: -3.05 -0.08 -0.39; O 77: 0.32 3.05 -0.69; O 155: 0.04 -0.75 3.16; O 88: 2.59 -0.58 2.24; In 18: 1.80 -2.79 -1.33; In 14: -3.31 0.91 1.39; O 157: 0.86 2.34 2.75; O 111: -2.24 -2.89 0.66; In 15: -1.69 3.43 -0.23; In 51: -0.49 -3.67 1.38", "about_this_form": ["This form came from a search for H on metal, which usually isn't the lowest at this charge: in r²SCAN a hydroxyl beside a metal–metal bond is often lower.", "The film doesn't go back once this defect is undone, so its changes include a lasting rearrangement."], "nuclei": [{"nucleus": "²H of atom 174", "is": "an H on metal", "neighbours_(and_how_many_O_each_metal_has)": "In at 1.83 Å (5 O), In at 2.27 Å (5 O), In at 2.40 Å (5 O); nearest O at 2.70 and 2.81 Å", "C_Q_MHz": {"r²SCAN": 0.046, "LAK": 0.048, "HSE06": 0.047}, "η": {"r²SCAN": 0.45, "LAK": 0.45, "HSE06": 0.46}}, {"nucleus": "¹⁷O of atom 135", "is": "the most changed O within 4 Å", "neighbours_(and_how_many_O_each_metal_has)": "In at 2.09 Å (5 O), In at 2.12 Å (6 O), In at 2.20 Å (5 O), In at 2.39 Å (5 O)", "from_the_defect_Å": 2.7, "in_the_perfect_film": "In at 2.07 Å (5 O), In at 2.12 Å (6 O), In at 2.12 Å (6 O)", "moved_from_there_Å": 2.35, "in_the_perfect_film_in_r²SCAN": {"C_Q_MHz": 5.87, "η": 0.32}, "C_Q_MHz": {"r²SCAN": -1.5, "LAK": -1.49, "HSE06": -1.53}, "η": {"r²SCAN": 0.78, "LAK": 0.62, "HSE06": 0.89}}, {"nucleus": "¹¹⁵In of atom 58", "is": "the nearest metal to an H on metal", "neighbours": "O at 2.02, 2.19, 2.28, 2.30 and 2.64 Å; H at 1.83 Å; nearest metal In at 3.17 Å", "from_the_defect_Å": 1.83, "in_the_perfect_film": "O at 2.02, 2.07, 2.21, 2.27 and 2.36 Å; nearest metal In at 3.19 Å", "moved_from_there_Å": 0.15, "in_the_perfect_film_in_r²SCAN": {"C_Q_MHz": 325, "η": 0.93}, "C_Q_MHz": {"r²SCAN": 324, "LAK": 322, "HSE06": 340}, "η": {"r²SCAN": 0.8, "LAK": 0.79, "HSE06": 0.82}}], "other_atoms_within_4_Å": {"columns": "the atom (and its neighbours), its distance from the defect in Å, C_Q in MHz in the perfect film in r²SCAN, the same here in r²SCAN, LAK and HSE06, and η here in r²SCAN", "rows": ["In 47 (5 O and 1 H, was 6 O) 2.27 -128 155 -153 162 0.99", "In 13 (5 O and 1 H, was 6 O) 2.40 190 -310 -309 -329 0.31", "O 123 (In4) 2.81 -1.98 1.84 1.66 1.98 0.89", "O 141 (In4, was In3) 2.86 3.41 2.48 2.33 2.59 0.67", "O 162 (In3) 2.99 4.25 4.36 3.99 4.59 0.71", "O 158 (In3) 3.05 4.22 4.92 4.58 5.19 0.72", "O 86 (In4) 3.06 2.10 2.08 1.84 2.29 0.52", "O 128 (In3, was In4) 3.08 2.69 4.03 3.64 4.35 0.84", "O 77 (In4) 3.15 2.47 1.07 0.99 1.15 0.29", "O 155 (In2Zn) 3.25 3.57 3.67 3.35 3.92 0.38", "O 88 (In4) 3.48 1.93 1.96 1.79 2.10 0.77", "In 18 (6 O) 3.58 -178 -157 -156 -165 0.73", "In 14 (4 O) 3.70 265 239 234 255 0.16", "O 157 (In4) 3.71 2.07 2.46 2.38 2.54 0.54", "O 111 (In3, was In4) 3.72 -1.97 3.77 3.48 3.99 0.59", "In 15 (6 O) 3.83 104 121 121 128 0.85", "In 51 (4 O) 3.95 -204 238 235 251 0.80"]}, "run_times": ["r²SCAN ground state, with core levels and field gradients, in VASP, 2 runs (174 to 175 atoms): 573 to 601 s each on 16 vCPUs (AMD EPYC, Intel Xeon).", "LAK ground state, with core levels and field gradients, in VASP (175 atoms): 497 s on 16 vCPUs (AMD EPYC).", "HSE06 ground state, with core levels and field gradients, in VASP (175 atoms): 2,161 s on 16 vCPUs (AMD EPYC)."]}